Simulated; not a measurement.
{"formula": "NaTlIrF6", "space_group": "P-31c", "property": "electric field gradients and quadrupole couplings", "method": {"name": "r²SCAN", "program": "dft", "known_error": "These runs use the DFT code's usual PAW data, as the ground state did."}, "notes": ["The gradients are for atoms at rest. Vzz is the tensor's principal value of largest size. A coupling is the size of eQVzz/h, for the isotope's tabulated quadrupole moment Q (Stone, IAEA, INDC(NDS)-0833, 2021).", "Spin–orbit coupling is left out, which can move the gradients at and beside Tl and Ir. In our tests it moved some heavy elements' by next to nothing, and Bi's in Bi₂Se₃ by over half.", "We haven't compared a gradient at Tl with measurement, so the known error doesn't cover it.", "The gradients are those of the magnetic state, whose order, uneven filling of the orbitals or slight distortion can give a site a gradient or an asymmetry that the structure's symmetry forbids. Where it makes a site's atoms differ, the largest is given. An NQR line leaves out the hyperfine field of that order, which would split it.", "The gradient at Ir depends on how its open d shell is filled, which spin–orbit coupling, left out here, can change. In our tests on four salts of Fe with nearly degenerate d orbitals, the splittings were mostly 1.6 to 3 times too large.", "The remaining notes are on the crystal's structure and ground state.", "The magnetic orders were compared without spin–orbit coupling, which is strong on Ir, and can change which is lowest.", "r²SCAN can choose the wrong magnetic order, or give one to a crystal that really has none."], "caution": "The crystal's structure or ground state is in some doubt; see the notes after the results.", "structure": {"cell": {"a": 5.704, "c": 11.625}, "sites": [["Na", "2c", "1/3", "2/3", 0.25], ["Tl", "2b", 0, 0, 0], ["Ir", "2d", "2/3", "1/3", 0.25], ["F", "12i", 0.0471, 0.3889, 0.6554]], "relaxed_in": "r²SCAN", "starting_structure": "a calculated one from the Alexandria database"}, "values": {"sites": {"Na": {"Vzz_1e21_V_per_m2": 0.65, "asymmetry": 0.0, "isotope": "23Na", "quadrupole_coupling_size_MHz": 1.64, "highest_NQR_line_MHz": 0.822}, "Tl": {"Vzz_1e21_V_per_m2": -5.56, "asymmetry": 0.0}, "Ir": {"Vzz_1e21_V_per_m2": 45.2, "asymmetry": 0.0, "Vzz_axis": "along c", "isotope": "191Ir", "quadrupole_coupling_size_MHz": 891, "highest_NQR_line_MHz": 446}, "F": {"Vzz_1e21_V_per_m2": 16.6, "asymmetry": 0.24}}}, "ground_state": {"method": "r²SCAN", "program": "dft", "energy_above_hull_meV_per_atom": 29, "magnetic_order": "ferromagnetic", "kind_of_order_is_decided_in_this_method": false}, "notes_on_the_results": {"notes": ["The gradient at Ir is less sure than the known error says.", "The remaining notes are on the crystal's structure and ground state.", "The magnetic order is undecided, since the lowest states are too close to rank with confidence.", "The gap depends on the order: in r²SCAN and on the same k-points, another state, with opposed spins and no net moment, has a gap that is 0.08 eV wider.", "Without a U, the gap in r²SCAN of a compound with moments on an open d shell can be several times too narrow.", "We don't give the band gap with spin–orbit coupling, which is in doubt."]}, "run_times": {"this_property": ["r²SCAN single point with electric field gradients (18 atoms, 150 k-points, spin-polarised): 55 s on 4 vCPUs (Intel Xeon)."]}}